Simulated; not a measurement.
{"formula": "CdZnSn2As4", "space_group": "I-4", "property": "dielectric response", "method": {"name": "r²SCAN perturbation theory for the field, and r²SCAN+rVV10 finite displacements for the vibrations, at 0 K", "program": "dft", "known_error": "In our tests against measurements, in r²SCAN, electronic permittivities were typically 5% off (81 crystals)."}, "notes": ["The remaining notes are on the crystal's structure and ground state.", "The ground state's two gaps alone don't show whether spin–orbit coupling has inverted the bands."], "caution": "Some of these results are doubtful; see the notes after them.", "values": {"static_permittivity": null, "electronic_permittivity": null, "ionic_permittivity": null, "refractive_index": null, "principal_refractive_indices": null, "birefringence": null, "reflectance_below_the_gap": null, "electronic_polarisability_Å3_per_formula_unit": null, "static_permittivity_tensor": null, "electronic_permittivity_tensor": null, "born_charges_e": null, "infrared_active_frequencies_cm-1": null, "permittivity_that_each_adds": null, "other_optical_frequencies_cm-1": null, "highest_polar_longitudinal_frequency_cm-1": null}, "structure": {"cell": {"a": 5.968, "c": 11.878}, "sites": [["Cd", "2a", 0, 0, 0], ["Zn", "2c", 0, 0.5, 0.25], ["Sn", "2b", 0, 0, 0.5], ["Sn", "2d", 0, 0.5, 0.75], ["As", "8g", 0.2377, 0.2601, 0.3698]], "relaxed_in": "r²SCAN+rVV10", "starting_structure": "a calculated one from the Open Quantum Materials Database"}, "ground_state": {"method": "r²SCAN+rVV10", "program": "dft", "energy_above_hull_meV_per_atom": 6, "magnetic_order": "none"}, "notes_on_the_results": {"notes": ["The numbers that follow are only as calculated, and are too unsure to count as results. In r²SCAN+rVV10 the least direct gap is only 0.15 eV, which is too small for us to rely on the response to a field. The response to a field didn't converge with the k-points. The DFT code puts the error of ε∞ at 5.3.", "Electronic permittivity ε∞, with the ions held: 14.54 in the plane of a and b and 14.78 along c, with a mean of 14.62. Well below the gap and above the vibrations, the mean gives a refractive index of 3.824, and the birefringence is 0.030, with the higher index for a field along c. The least direct gap is only 0.15 eV in r²SCAN, whose gaps are usually too narrow, so the electronic permittivity and the figures that follow from it may be too large. In our tests r²SCAN's ε∞ was 7% above measurement in GaAs, but 29% in Cu₂O, whose band edge has d states.", "Born charges in e, as means over directions: Cd +2.12, Zn +2.01, Sn1 +2.39 (principal values +2.24, +2.24 and +2.69), Sn2 +2.44, As −2.24 (principal values −2.43, −2.22 and −2.06).", "Static permittivity, with the ions free and the cell held: 16.9 in the plane of a and b and 17.1 along c, with a mean of 17.0. Of the 2.36 that the ions add to the mean permittivity, 0.68 comes from the vibration at 228 cm⁻¹ (kinetic energy 61% As and 34% Sn), 0.54 from that at 215 cm⁻¹ (60% As, 20% Sn and 11% Zn) and 0.44 from that at 223 cm⁻¹ (62% As, 27% Sn and 11% Zn). The lowest vibration that adds 0.1 or more is at 152 cm⁻¹ (34% Zn, 31% Sn and 28% Cd), and adds 0.14. The polar vibrations' mean frequency, weighted by what each adds and taken over inverse squares, is 213 cm⁻¹. That leaves out those under 152 cm⁻¹, which together add only 0.04.", "Optical vibrations at Γ, without the longitudinal shift, in cm⁻¹: 51* (×2), 66*, 79*, 82* (×2), 152* (×2), 176*, 181, 184, 200, 209* (×2), 215*, 223* (×2), 228* (×2), 228*, 236*. Those marked * are infrared-active. The lowest optical vibration's kinetic energy is 33% As, 31% Cd, 20% Sn and 15% Zn, and the highest one's 68% As and 27% Sn. With the field that a long polar wave brings, the highest frequency in any direction is 243 cm⁻¹, and that vibration's kinetic energy is 61% As, 28% Sn and 11% Zn.", "Spin–orbit coupling more than halves the gap in r²SCAN+rVV10, so these values, which leave it out, may be far off.", "The remaining notes are on the crystal's structure and ground state.", "In r²SCAN+rVV10, a gap as narrow as this crystal's is often half the real one, or less."]}, "run_times": {"this_property": ["r²SCAN+rVV10 finite-difference Γ-point phonons with their ground state (8 atoms, 200 k-points): 3.6 min on 16 vCPUs (AMD EPYC).", "r²SCAN DFPT permittivity and Born charges with their ground state, 2 runs (8 atoms): 80 min (200 k-points, 6,336-point non-uniform k-mesh for the field's response in a reduced basis) and 4.6 h (800 k-points) on 32 vCPUs (Intel Xeon).", "Together these used 192 vCPU-hours."]}}